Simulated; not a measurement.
{"formula": "Ca7Ni4Sn13", "space_group": "P4/m", "property": "electric field gradients and quadrupole couplings", "method": {"name": "r²SCAN", "program": "our DFT code", "known_error": "In our tests on 74 crystals, 83 quadrupole couplings of various elements lay typically 10% from the measured ones, and within 25% four times in five, though small ones can be far off."}, "notes": ["The gradients are for atoms at rest. Vzz is the tensor's principal value of largest size. A coupling is the size of eQVzz/h, for the isotope's tabulated quadrupole moment Q (Stone, IAEA, INDC(NDS)-0833, 2021). A site's number counts its element's sites in the structure's order.", "Spin–orbit coupling is left out, which can move the gradients at and beside Sn. In our tests it moved some heavy elements' by next to nothing, and Bi's in Bi₂Se₃ by over half.", "The gradient at Ni is less sure than the known error says. In our repeats of gradients over 0.3 × 10²¹ V/m² that passed our other checks, our DFT code's and VASP's sizes differed by over a quarter at 17 of 48 sites of Ni and 12 of 44 of Ir, against 4% of all others."], "caution": "Some of these results are doubtful; see the notes after them.", "structure": {"cell": {"a": 11.209, "c": 4.586}, "sites": [["Ca", "1a", 0, 0, 0], ["Ca", "2f", 0, 0.5, 0.5], ["Ca", "4k", 0.3299, 0.3386, 0.5], ["Ni", "4j", 0.1194, 0.7255, 0], ["Sn", "1c", 0.5, 0.5, 0], ["Sn", "4j", 0.1104, 0.2844, 0], ["Sn", "4j", 0.2134, 0.5192, 0], ["Sn", "4k", 0.076, 0.8091, 0.5]], "relaxed_in": "r²SCAN", "starting_structure": "a measured one from the Crystallography Open Database"}, "values": {"sites": {"Ca1": {"Vzz_1e21_V_per_m2": 0.4, "asymmetry": 0.0, "Vzz_axis": "along c", "isotope": "43Ca", "quadrupole_coupling_size_MHz": 0.397, "highest_NQR_line_MHz": 0.085}, "Ca2": {"Vzz_1e21_V_per_m2": 1.0, "asymmetry": 0.83, "Vzz_axis": "at right angles to c", "isotope": "43Ca", "quadrupole_coupling_size_MHz": 0.987, "highest_NQR_line_MHz": 0.196}, "Ca3": {"Vzz_1e21_V_per_m2": -1.02, "asymmetry": 0.92, "Vzz_axis": "at right angles to c", "isotope": "43Ca", "quadrupole_coupling_size_MHz": 1.01, "highest_NQR_line_MHz": 0.197}, "Ni": {"Vzz_1e21_V_per_m2": -2.88, "asymmetry": 0.06, "isotope": "61Ni", "quadrupole_coupling_size_MHz": 11.3, "highest_NQR_line_MHz": 5.65}, "Sn1": {"Vzz_1e21_V_per_m2": -23.7, "asymmetry": 0.0}, "Sn2": {"Vzz_1e21_V_per_m2": -14.2, "asymmetry": 0.52}, "Sn3": {"Vzz_1e21_V_per_m2": 13.6, "asymmetry": 0.71}, "Sn4": {"Vzz_1e21_V_per_m2": 23.2, "asymmetry": 0.13}}}, "ground_state": {"method": "r²SCAN", "program": "our DFT code", "energy_above_hull_meV_per_atom": 1, "magnetic_order": "none"}, "notes_on_the_results": {"notes": ["At Ni, Sn1, Sn2, Sn3 and Sn4, a coarser mesh of k-points may change the gradient by up to a quarter, or by 0.04 × 10²¹ V/m² where it is small.", "Where the asymmetry is near 1, Vzz's sign and axis say little."]}, "run_times": {"this_property": ["Our DFT code, r²SCAN single point with electric field gradients, 2 runs (24 atoms): 35 s (192 k-points) and 44 s (324 k-points) on 16 vCPUs (AMD EPYC)."]}}